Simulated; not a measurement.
{"formula": "BaBe2(AsO4)2", "space_group": "P-3m1", "property": "refractive index and optical absorption", "method": {"name": "r²SCAN by independent particles, moved to HSE06's gap, without excitons, local fields, phonons or spin–orbit coupling", "program": "dft", "known_error": "In our tests on 54 crystals with direct gaps over 1.2 eV, it missed the refractive index measured below the gap by 3% on average, while Abbe numbers were about a quarter too high, and absorption near the edge was often only half the measured."}, "notes": ["The remaining notes are on the crystal's structure and ground state.", "The gap in r²SCAN is typically 20 to 30% too narrow, by our tests."], "values": {"refractive_index_at_long_wavelengths": 1.64, "electronic_permittivity": 2.69, "refractive_index_at_589_nm": 1.65, "refractive_index_at_589_nm_by_polarisation": {"across c": 1.65, "along c": 1.67}, "birefringence_at_long_wavelengths": 0.026, "birefringence_at_589_nm": 0.027, "abbe_number": 62, "onset_of_direct_absorption_at_1_per_μm_eV": 6.7, "onset_above_band_gap_eV": 0.74, "onset_of_direct_absorption_at_10_per_μm_eV": 7.3, "direct_absorption_at_589_nm_per_μm": 0, "efficiency_of_an_ideal_solar_cell_0.5_μm_thick_by_direct_absorption_percent": 0.0}, "structure": {"cell": {"a": 5.236, "c": 7.67}, "sites": [["Ba", "1a", 0, 0, 0], ["Be", "2d", "1/3", "2/3", 0.2886], ["As", "2d", "1/3", "2/3", 0.7076], ["O", "2d", "1/3", "2/3", 0.4938], ["O", "6i", 0.4971, 0.5029, 0.2018]], "relaxed_in": "r²SCAN", "starting_structure": "a guess, made by putting other elements into another crystal's structure, and relaxing or resizing it with learned potentials"}, "ground_state": {"method": "r²SCAN", "program": "dft", "energy_above_hull_meV_per_atom": 0, "magnetic_order": "none"}, "notes_on_the_results": {"notes": ["Every transition is moved up by 1.21 eV, which makes the least direct gap 5.96 eV, as in HSE06. That is also its band gap.", "The transition across r²SCAN's least direct gap, at Γ, is forbidden or nearly so: its Kane energy 2|p|²/m is under 0.01 eV. The first transition at that point whose mean Kane energy is 1 eV or more lies 0.71 eV higher.", "Direct absorption that is under 1 per μm, but can still matter in a thick piece, begins at the least direct gap of 5.96 eV.", "Some polarisation reaches 1 per μm at 6.68 eV, and at 7.16 eV all of them do, a spread of 0.48 eV. By axis, it is first reached at 6.68 eV across c and 7.16 eV along c.", "Up to 13 eV, the mean ε₂, smoothed by 0.1 eV, has peaks of 2.2 at 8.4 eV, 3.4 at 9.4 eV, 2.6 at 11.3 eV and 2.8 at 12.1 eV.", "The onsets share the error of HSE06's gap. In our tests on crystals other than halides to which it gave 4 to 6 eV, HSE06 missed 14 measured band gaps by 0.4 eV on average, nearly always too narrow, and 28 edges of absorption by as much, either way."]}, "run_times": {"this_property": ["HSE06 single point with band energies (13 atoms, 36 k-points, bands at 3 k-points): 10 s on 16 vCPUs (AMD EPYC).", "r²SCAN single point with independent-particle optics (13 atoms, 108 k-points, 91 bands, k·p interpolation between the k-points): 55 s on 4 vCPUs (Intel Xeon).", "r²SCAN single point with independent-particle optics (13 atoms, 108 k-points, 1 k-point for the optics, 31 empty bands): 18 s on 4 vCPUs (Intel Xeon).", "Together these used 7.5 vCPU-minutes."]}}